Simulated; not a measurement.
{"material": "HfO2 with Mg on 6.25% of the cation sites and compensating vacancies on 3.12% of the O sites, as a (001) film at +2% biaxial strain", "wanted": "its permittivity, stiffness and piezoelectric constants", "series": ["HfO2 with n Mg on cation sites and n anion vacancies, in a cell of 32 formula units, as a (001) film at +2% strain: the number n changes", "Fluorite oxides with 2 Mg on cation sites and 2 anion vacancies, in a cell of 32 formula units, as a (001) film at +2% strain: the host changes", "HfO2 with 2 X on cation sites and 2 anion vacancies, in a cell of 32 formula units, as a (001) film at +2% strain: the element X changes", "HfO2 with 2 Mg on cation sites and 2 anion vacancies, in a cell of 32 formula units, as a (001) film: the strain changes"], "method": "Plane-wave PAW DFT in our DFT code, at 0 K, in a neutral periodic cell of 32 formula units, Hf30Mg2O62, with a smooth cutoff centred at 570 eV (510 in HSE06). Structures were searched with the learned potential PET-MAD, and relaxed on the forces of r²SCAN+rVV10. The cations are in one fixed quasi-random arrangement. Vacancies and guest anions are on the lowest sites that a search of each stress-free phase found. The search for the tetragonal phase leans against forms in which Hf and Zr lose their eighth bond, so such a form can lie lower. The film is a bulk cell with no surfaces, whose plane is held at this strain from the same composition's stress-free polar phase (positive is tensile). It can stretch and shear out of that plane. The other phases are clamped to that plane, each in the lowest of the orientations that fit it best. One that wasn't found may last in an orientation that fits less well. Values in r²SCAN, PBEsol and LDA are each relaxed again in that functional, on its own lattice. Gaps are between the last filled and the first empty level on four k-points that include Γ, after a search for lower electronic states, and HSE06's are on the r²SCAN+rVV10 structures. Optical permittivities and Born charges are by perturbation theory, on k-points that our DFT code refines. The ions' harmonic response, the stiffness and the Berry phases are by finite differences on the k-point (¼, ¼, ¼).", "definitions": "Permittivities are relative and at fixed strain, stiffnesses are at fixed field, and piezoelectric constants are the proper ones. All are those of one domain, with no part from moving walls, hopping defects or a change of phase. Axes 1, 2 and 3 are x, y and z, which lie along or near each cell's a, b and c. In the polar phase a is the long axis, and c points along the polarisation as counted from the fluorite structure. The tetragonal phase has a cell like the fluorite's, and its fourfold axis is that of its largest shift, which is usually a. d33f is along the normal of the film, with the plane across it clamped. A mean is a third of the trace. Stiffnesses are the slopes of the stress in the strained state, and C13 is that of σ3. The effective polar frequency is that at which one vibration with all the Born charges' strength would give the ions' part of the permittivity. The shifts are means along axis 3, for a field or a strain along it, and linearity is tested only there. Coordinations are Hoppe's effective ones.", "known_errors": ["Mean errors of r²SCAN+rVV10 against measurements at room temperature, with marks that were set beforehand: monoclinic and polar fluorites' static permittivity, 17% on 4 values (mark 25%); bulk yttria-stabilised zirconia's static permittivity, 21% on 4 values (mark 20%) and 44% on 1 change with doping, which misses; doped tetragonal and cubic films' static permittivity, 41% on 6 values (mark 25%), which misses; yttria-stabilised zirconia's optical permittivity, 9% on 1 value (mark 10%).", "For HfO2 and its alloys alone, the sizes were off by these amounts: static permittivity −31 to +145% (8 values).", "For ZrO2 and its alloys alone, the sizes were off by these amounts: static permittivity −11 to +27% (6 values); optical permittivity +9% (1 value).", "Laboratories differ by up to about half on these permittivities. Stiffnesses, piezoelectric constants, strained films and uncompensated vacancies weren't checked against measurements.", "Against denser k-meshes, in one or two doped cells, the semilocal permittivities, stiffnesses and e33 moved by 0.2% at most, and the shears' e by under 2%, but the one k-point splits tetragonal HfO2's two equal principal values by up to 6%.", "In 16 polar cells VASP, along our DFT code's patterns of shifts, differed on average by 2.9% in the ions' part of ε33, 3.7% in e33 and 0.6% in C33.", "In 3 doped hafnias, the standard deviation between two or three quasi-random arrangements was 0 to 2% in the monoclinic phase's mean static permittivity, 1 to 5% in the polar one's, 18 to 39% in the tetragonal one's and 7 to 43% in e33.", "In 5 doped zirconias, the standard deviation between two or three quasi-random arrangements was 0 to 1% in the monoclinic phase's mean static permittivity, 1 to 10% in the polar one's, 2 to 7% in the tetragonal one's and 3 to 32% in e33."], "doubts": ["Some of these results are doubtful; see the notes after them."], "phases": {"polar orthorhombic (Pca2₁)": {"mean_static_permittivity": {"r²SCAN+rVV10": 22.5, "r²SCAN": 23.5, "PBEsol": 24.0, "LDA": 22.5}, "static_permittivity_normal_to_the_film": {"r²SCAN+rVV10": 23.5, "r²SCAN": 24.5, "PBEsol": 24.6, "LDA": 23.0}, "static_permittivity_11_22_33": {"r²SCAN+rVV10": [19.6, 24.5, 23.5], "r²SCAN": [20.1, 25.8, 24.5], "PBEsol": [21.0, 26.5, 24.6], "LDA": [19.9, 24.7, 23.0]}, "mean_optical_permittivity": {"r²SCAN+rVV10": 4.58, "r²SCAN": 4.55, "PBEsol": 4.97, "LDA": 4.99}, "e33_C_per_m2": {"r²SCAN+rVV10": -1.4, "r²SCAN": -1.39, "PBEsol": -1.38, "LDA": -1.43}, "e31_C_per_m2": {"r²SCAN+rVV10": -2.01, "r²SCAN": -2.49, "PBEsol": -2.01, "LDA": -1.49}, "e32_C_per_m2": {"r²SCAN+rVV10": -1.33, "r²SCAN": -1.44, "PBEsol": -1.33, "LDA": -1.2}, "e15_C_per_m2": {"r²SCAN+rVV10": -0.31, "r²SCAN": -0.41, "PBEsol": -0.32, "LDA": -0.2}, "e24_C_per_m2": {"r²SCAN+rVV10": 0.45, "r²SCAN": 0.41, "PBEsol": 0.48, "LDA": 0.54}, "d33f_pm_per_V": {"r²SCAN+rVV10": -3.78, "r²SCAN": -3.78, "PBEsol": -3.93, "LDA": -3.91}, "C11_C22_C33_GPa": {"r²SCAN+rVV10": [282, 363, 370], "r²SCAN": [245, 355, 368], "PBEsol": [269, 344, 352], "LDA": [316, 367, 367]}, "C23_C13_C12_GPa": {"r²SCAN+rVV10": [113, 83, 87], "r²SCAN": [109, 71, 71], "PBEsol": [109, 82, 84], "LDA": [119, 101, 106]}, "C44_C55_C66_GPa": {"r²SCAN+rVV10": [78, 69, 95], "r²SCAN": [76, 61, 90], "PBEsol": [72, 64, 89], "LDA": [77, 75, 99]}, "gap_eV": {"r²SCAN+rVV10": 4.27, "r²SCAN": 4.35, "PBEsol": 3.82, "LDA": 3.79, "HSE06": 5.41}, "lattice_constants_A": {"r²SCAN+rVV10": [5.308, 5.124, 5.003], "r²SCAN": [5.324, 5.135, 5.019], "PBEsol": [5.307, 5.123, 5.0], "LDA": [5.259, 5.082, 4.952]}, "what_explains_them_in_r²SCAN+rVV10": {"angles_deg": [90.4, 90.2, 90.0], "volume_per_cation_site_A3": 34.02, "density_g_per_cm3": 9.756, "by_element": {"Mg": {"coordination": 4.9, "bond_A": 2.084, "bader_charge_e": 1.77, "mean_born_charge_e": 2.26, "shift_against_O_pm_per_MV_per_cm": 0.81, "shift_against_O_pm_per_percent_of_strain": -1.38}, "Hf": {"coordination": 6.5, "bond_A": 2.137, "bader_charge_e": 2.73, "mean_born_charge_e": 5.13, "shift_against_O_pm_per_MV_per_cm": 0.81, "shift_against_O_pm_per_percent_of_strain": -0.98}, "O": {"coordination": 3.3, "bond_A": 2.134, "bader_charge_e": -1.38, "mean_born_charge_e": -2.55}}, "mean_stress_in_the_plane_GPa": 8.3, "anions'_mean_polar_shift_A": 0.234, "vacancies'_and_guest_anions'_sites": [{"what": "anion vacancy", "bonded_sites": ["Hf", "Hf", "Mg"], "nearest_dopant_A": 2.2, "nearest_vacancy_A": 3.0}, {"what": "anion vacancy", "bonded_sites": ["Hf", "Hf", "Mg"], "nearest_dopant_A": 2.0, "nearest_vacancy_A": 3.0}], "effective_polar_frequency_per_cm": 285, "ions'_part_of_the_permittivity_33": {"linear": 19.0, "between fields of ±1 MV/cm": 19.0}, "with_the_ions_clamped": {"e33_C_per_m2": 0.48, "C33_GPa": 428}, "ions'_part_of_e33_C_per_m2": {"linear": -1.88, "between strains of ±0.5%": -1.88}}}, "tetragonal (P4₂/nmc)": {"orientation": "It has its fourfold axis in the film's plane.", "mean_static_permittivity": {"r²SCAN+rVV10": 37.8, "LDA": 36.0}, "static_permittivity_normal_to_the_film": {"r²SCAN+rVV10": 41.2, "LDA": 35.2}, "static_permittivity's_principal_values": {"r²SCAN+rVV10": [19.3, 40.0, 53.9], "LDA": [20.1, 35.2, 52.6]}, "mean_optical_permittivity": {"r²SCAN+rVV10": 4.55, "LDA": 4.97}, "gap_eV": {"r²SCAN+rVV10": 4.74, "LDA": 4.15, "HSE06": 5.92}, "lattice_constants_A": {"r²SCAN+rVV10": [5.308, 5.124, 5.011], "LDA": [5.259, 5.082, 4.959]}, "share_of_Hf_and_Zr_with_eight_bonds_of_those_that_vacancies_allow": {"r²SCAN+rVV10": 0.53, "LDA": 0.53}, "no_value": {"r²SCAN": "It distorted past our own limits for counting it as that phase. It ended 0.56 Å rms from the pure tetragonal phase, with 10 atoms over 0.7 Å from its sites, and 20% of the way to the antipolar phase.", "PBEsol": "It distorted past our own limits for counting it as that phase. It ended 0.57 Å rms from the pure tetragonal phase, with 12 atoms over 0.7 Å from its sites, and 20% of the way to the antipolar phase."}, "what_explains_them_in_r²SCAN+rVV10": {"angles_deg": [90.2, 89.1, 90.0], "volume_per_cation_site_A3": 34.07, "density_g_per_cm3": 9.741, "by_element": {"Mg": {"coordination": 4.8, "bond_A": 2.068, "bader_charge_e": 1.77, "mean_born_charge_e": 2.26, "shift_against_O_pm_per_MV_per_cm": 3.64}, "Hf": {"coordination": 6.2, "bond_A": 2.13, "bader_charge_e": 2.73, "mean_born_charge_e": 5.12, "shift_against_O_pm_per_MV_per_cm": 2.03}, "O": {"coordination": 3.2, "bond_A": 2.128, "bader_charge_e": -1.38, "mean_born_charge_e": -2.55}}, "mean_stress_in_the_plane_GPa": 7.9, "anions'_mean_tetragonal_shift_along_a_b_c_A": [0.31, 0.0, 0.03], "vacancies'_and_guest_anions'_sites": [{"what": "anion vacancy", "bonded_sites": ["Hf", "Hf", "Hf", "Mg"], "nearest_dopant_A": 2.1, "nearest_vacancy_A": 5.7}, {"what": "anion vacancy", "bonded_sites": ["Hf", "Hf", "Hf", "Mg"], "nearest_dopant_A": 2.1, "nearest_vacancy_A": 5.7}], "effective_polar_frequency_per_cm": 208, "ions'_part_of_the_permittivity_33": {"linear": 36.6, "between fields of ±1 MV/cm": 47.7}}}, "monoclinic (P2₁/c)": {"orientation": "It has its long axis (when stress-free) in the film's plane and its twofold axis in the film's plane.", "mean_static_permittivity": {"r²SCAN+rVV10": 16.6, "r²SCAN": 17.0, "PBEsol": 17.5, "LDA": 16.6}, "static_permittivity_normal_to_the_film": {"r²SCAN+rVV10": 18.1, "r²SCAN": 18.5, "PBEsol": 19.2, "LDA": 18.3}, "static_permittivity's_principal_values": {"r²SCAN+rVV10": [14.5, 17.1, 18.1], "r²SCAN": [14.8, 17.5, 18.6], "PBEsol": [15.2, 17.9, 19.2], "LDA": [14.5, 17.1, 18.3]}, "mean_optical_permittivity": {"r²SCAN+rVV10": 4.44, "r²SCAN": 4.41, "PBEsol": 4.8, "LDA": 4.82}, "gap_eV": {"r²SCAN+rVV10": 4.19, "r²SCAN": 4.25, "PBEsol": 3.73, "LDA": 3.69, "HSE06": 5.34}, "lattice_constants_A": {"r²SCAN+rVV10": [5.308, 5.124, 5.105], "r²SCAN": [5.324, 5.135, 5.119], "PBEsol": [5.307, 5.123, 5.107], "LDA": [5.259, 5.082, 5.063]}, "what_explains_them_in_r²SCAN+rVV10": {"angles_deg": [90.1, 99.4, 90.0], "volume_per_cation_site_A3": 34.25, "density_g_per_cm3": 9.691, "by_element": {"Mg": {"coordination": 5.7, "bond_A": 2.105, "bader_charge_e": 1.77, "mean_born_charge_e": 2.24, "shift_against_O_pm_per_MV_per_cm": 0.47}, "Hf": {"coordination": 6.6, "bond_A": 2.119, "bader_charge_e": 2.72, "mean_born_charge_e": 5.06, "shift_against_O_pm_per_MV_per_cm": 0.54}, "O": {"coordination": 3.4, "bond_A": 2.12, "bader_charge_e": -1.37, "mean_born_charge_e": -2.52}}, "mean_stress_in_the_plane_GPa": 0.5, "vacancies'_and_guest_anions'_sites": [{"what": "anion vacancy", "bonded_sites": ["Hf", "Hf", "Mg"], "nearest_dopant_A": 2.0, "nearest_vacancy_A": 6.2}, {"what": "anion vacancy", "bonded_sites": ["Hf", "Hf", "Mg"], "nearest_dopant_A": 2.0, "nearest_vacancy_A": 6.2}], "effective_polar_frequency_per_cm": 345, "ions'_part_of_the_permittivity_33": {"linear": 13.6, "between fields of ±1 MV/cm": 13.6}}}}, "changes": {"from": "HfO2 with Mg on 6.25% of the cation sites and compensating vacancies on 3.12% of the O sites, as a (001) film at 0% biaxial strain", "the polar phase's static permittivity normal to the film": {"r²SCAN+rVV10": 1.2, "r²SCAN": 1.8, "PBEsol": 1.3, "LDA": 0.5, "methods_agree_on_the_sign": "yes"}, "the polar phase's e33, in C/m²": {"r²SCAN+rVV10": -0.57, "r²SCAN": -0.64, "PBEsol": -0.58, "LDA": -0.53, "methods_agree_on_the_sign": "yes"}, "the polar phase's d33 with its plane clamped, in pm/V": {"r²SCAN+rVV10": -1.74, "r²SCAN": -1.93, "PBEsol": -1.85, "LDA": -1.69, "methods_agree_on_the_sign": "yes"}, "the tetragonal phase's static permittivity normal to the film, with its fourfold axis in the film's plane": {"r²SCAN+rVV10": 5.4, "LDA": 0.9, "methods_agree_on_the_sign": "yes", "note": "In at least one method the other case's tetragonal cell is far from its pure phase."}}, "r²SCAN+rVV10_structure_of_the_polar_phase": {"cell_A": [[10.616, 0.0, 0.0], [0.0, 10.248, 0.0], [-0.032, -0.075, 10.005]], "fractional_positions": {"Mg": "0.9767 0.9549 0.0098; 0.7629 0.5109 0.7303", "Hf": "0.9834 0.9931 0.5049; 0.0116 0.7588 0.7533; 0.0155 0.7565 0.2507; 0.9785 0.4907 0.9935; 0.9804 0.5012 0.5016; 0.0264 0.2809 0.7418; 0.0077 0.2666 0.2665; 0.7485 0.9813 0.7451; 0.7698 0.9933 0.2436; 0.7329 0.7539 0.9963; 0.7324 0.7576 0.4938; 0.7660 0.4928 0.2506; 0.7428 0.2539 0.0010; 0.7366 0.2615 0.5113; 0.4815 0.9913 0.0032; 0.4803 0.9914 0.5010; 0.5152 0.7525 0.7482; 0.5151 0.7576 0.2493; 0.4930 0.4890 0.0010; 0.4854 0.4895 0.5007; 0.5213 0.2608 0.7517; 0.5216 0.2549 0.2530; 0.2589 0.9907 0.7581; 0.2619 0.9893 0.2541; 0.2314 0.7570 0.0009; 0.2330 0.7592 0.5035; 0.2707 0.4998 0.7504; 0.2673 0.4923 0.2462; 0.2533 0.2606 0.9892; 0.2379 0.2561 0.4973", "O": "0.8576 0.8749 0.8732; 0.8818 0.8582 0.6255; 0.8621 0.8650 0.3769; 0.8784 0.8381 0.1290; 0.9315 0.5920 0.8247; 0.8179 0.5972 0.5559; 0.9333 0.5907 0.3182; 0.8129 0.5840 0.0661; 0.8931 0.3200 0.8853; 0.8884 0.3667 0.6266; 0.8634 0.3581 0.3798; 0.8894 0.3614 0.1321; 0.8295 0.1012 0.5993; 0.9322 0.0959 0.3323; 0.8446 0.0959 0.0774; 0.6022 0.8958 0.8720; 0.6299 0.8899 0.6204; 0.6091 0.8930 0.3728; 0.6359 0.8933 0.1214; 0.6810 0.6688 0.8165; 0.5650 0.6592 0.5663; 0.6822 0.6607 0.3156; 0.5670 0.6590 0.0708; 0.6165 0.3811 0.8841; 0.6335 0.3915 0.6282; 0.6160 0.3914 0.3784; 0.6408 0.3880 0.1297; 0.6881 0.1498 0.8300; 0.5744 0.1507 0.5806; 0.6854 0.1556 0.3304; 0.5751 0.1504 0.0805; 0.3582 0.8605 0.8785; 0.3811 0.8608 0.6290; 0.3617 0.8569 0.3776; 0.3850 0.8582 0.1273; 0.4357 0.5904 0.8235; 0.3195 0.5936 0.5719; 0.4324 0.5882 0.3174; 0.3157 0.5851 0.0683; 0.3708 0.3615 0.8710; 0.3875 0.3558 0.6240; 0.3629 0.3578 0.3724; 0.3945 0.3552 0.1225; 0.4194 0.1041 0.8352; 0.3164 0.0943 0.5795; 0.4282 0.0945 0.3276; 0.3069 0.0921 0.0774; 0.1084 0.8878 0.8799; 0.1319 0.8969 0.6292; 0.1123 0.8909 0.3801; 0.1352 0.8869 0.1311; 0.1844 0.6636 0.8182; 0.0676 0.6629 0.5741; 0.1847 0.6559 0.3246; 0.0714 0.6460 0.0769; 0.1289 0.4051 0.8735; 0.1403 0.3968 0.6232; 0.1124 0.3964 0.3754; 0.1369 0.3507 0.1230; 0.1546 0.1509 0.8421; 0.0717 0.1609 0.5768; 0.1752 0.1554 0.3220"}}, "notes_on_the_results": {"doubts": ["In every method the tetragonal cell has distorted with the cell's own period, and only 53% of the Hf and Zr that could have eight bonds keep them. That can halve its permittivity.", "The tetragonal phase's ions don't respond linearly to fields of ±1 MV/cm in r²SCAN+rVV10, so its linear values may hold only for much smaller ones."]}, "run_times": ["one phase's search with PET-MAD, and its r²SCAN+rVV10 relaxations in our DFT code, 3 runs (94 atoms): 1,302 to 2,047 s each on 4 vCPUs (AMD EPYC).", "one phase's search with PET-MAD, and its r²SCAN+rVV10 relaxations in our DFT code, 3 runs (94 atoms): 1,496 to 2,725 s each on 8 vCPUs (AMD EPYC).", "one phase's r²SCAN+rVV10 relaxations in our DFT code as a clamped film, with starts and steps from PET-MAD, 3 runs (94 atoms): 107 to 208 s each on 8 vCPUs (AMD EPYC).", "r²SCAN+rVV10 relaxations and responses to fields and strains, for 3 phases, in our DFT code (94 atoms): 7,024 s on 16 vCPUs (Intel Xeon).", "the phases relaxed again in r²SCAN, in our DFT code, with steps from PET-MAD (94 atoms): 242 s on 8 vCPUs (AMD EPYC).", "r²SCAN relaxations and responses to fields and strains, for 2 phases, in our DFT code (94 atoms): 2,473 s on 16 vCPUs (Intel Xeon).", "the phases relaxed again in PBEsol, in our DFT code, with steps from PET-MAD (94 atoms): 336 s on 8 vCPUs (Intel Xeon).", "PBEsol relaxations and responses to fields and strains, for 2 phases, in our DFT code (94 atoms): 3,230 s on 16 vCPUs (Intel Xeon).", "the phases relaxed again in LDA, in our DFT code, with steps from PET-MAD (94 atoms): 198 s on 8 vCPUs (AMD EPYC).", "LDA relaxations and responses to fields and strains, for 3 phases, in our DFT code (94 atoms): 1,266 s on 16 vCPUs (AMD EPYC).", "HSE06 single points in our DFT code, with a search for lower electronic states (94 atoms): 31 s on one H100."]}